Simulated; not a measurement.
{"formula": "Pd12Cu3Au", "space_group": "P4/mmm", "property": "orbital make-up of the electronic states", "method": {"name": "r²SCAN, with Löwdin's projections of the states", "program": "our DFT code", "known_error": "In our tests on 61 crystals, our DFT code and VASP agreed within 0.05 eV on a centre and 1 point on a share nine times in ten, but another choice of orbitals often changes a share by 10 to 60% of itself, and typically moves a centre by 0.1 eV, or by 0.3 for an early metal's d and 0.7 for a metal's p."}, "notes": ["Our DFT code projects the states on free atoms' orbitals, made orthogonal by Löwdin's method, and our own script averages over energy, so counts and shares are approximate.", "A shell's centre is the mean energy of the middle 80% of its filled states, over all its element's atoms, and its marks are the means around their 10% and 90% points. Its count includes its share of the bonds, so a formally empty shell has one too.", "Energies are from the Fermi level, and states are counted down to −12 eV. A shell may have gaps between its marks, so its centre is a mean and needn't be a level. Weight in a distant band can pull a mark far out, and the centre too.", "Densities of states are of both spins, and are converged to about 5%, except beside narrow peaks and in dips. Those at the Fermi level are averaged over about 0.1 eV, so beside a steep edge they take in its tail.", "The rest of the states lies in shells that aren't named, such as most elements' outer s, or in no orbital, as between the atoms. Most metals' empty p shells aren't projected on, so their neighbours' counts and shares take in part of that weight.", "These states are calculated without spin–orbit coupling, which would split Au 5d."], "structure": {"cell": {"a": 3.873, "c": 15.454}, "sites": [["Pd", "1a", 0, 0, 0], ["Pd", "1b", 0, 0, 0.5], ["Pd", "2g", 0, 0, 0.2445], ["Pd", "4i", 0, 0.5, 0.1224], ["Pd", "4i", 0, 0.5, 0.367], ["Cu", "1c", 0.5, 0.5, 0], ["Cu", "2h", 0.5, 0.5, 0.245], ["Au", "1d", 0.5, 0.5, 0.5]], "relaxed_in": "r²SCAN", "starting_structure": "a calculated one from the Alexandria database"}, "values": {"filled_shells": {"Pd 4d": {"electrons_per_atom": 9.3, "centre_eV": -2.57, "lower_mark_eV": -4.7, "upper_mark_eV": -0.6}, "Cu 3d": {"electrons_per_atom": 9.8, "centre_eV": -2.0, "lower_mark_eV": -3.6, "upper_mark_eV": -0.7}, "Au 5d": {"electrons_per_atom": 9.7, "centre_eV": -4.1, "lower_mark_eV": -5.4, "upper_mark_eV": -1.3}}, "states_at_the_fermi_level_per_eV_per_atom": 1.18, "mean_states_per_eV_per_atom_in_ranges_from_the_fermi_level": {"−1.5 to 0 eV": 1.86, "−0.3 to 0 eV": 1.05, "0 to 0.3 eV": 0.82, "0 to 1.5 eV": 0.39}, "shares_at_the_fermi_level_percent": {"Pd 4d": 88, "Cu 3d": 2, "Au 5d": 1, "the rest": 8}, "states_at_the_fermi_level_per_eV_per_atom_of_its_element": {"Pd 4d": 1.39, "Cu 3d": 0.15, "Au 5d": 0.23}}, "ground_state": {"method": "r²SCAN", "program": "our DFT code", "energy_above_hull_meV_per_atom": 2, "magnetic_order": "none"}, "notes_on_the_results": {"notes": ["Within 1.5 eV of the Fermi level the density of states, per eV and atom and averaged over about 0.1 eV, is highest (2.88) at −0.65 eV. Within 1.5 eV of the Fermi level it is lowest (0.20) at +0.80 eV."]}, "run_times": {"this_property": ["Our DFT code, r²SCAN single point with density of states (16 atoms, 243 k-points, 1,445-point k-mesh for the density of states): 25 s on 16 vCPUs (AMD EPYC)."]}}